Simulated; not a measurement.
{"formula": "ZnTi0.125Ge0.875O3", "space_group": "R-3", "property": "random alloy", "of": {"alloy": "ZnTi1-xGexO3", "x": 0.875}, "method": {"name": "r²SCAN on a special quasirandom cell of 120 atoms, at 0 K and without the entropy of mixing; the gap is HSE06's without spin–orbit coupling, self-consistent on one k-point, plus what a dense mesh adds in the end members, and with degenerate band edges averaged", "program": "The DFT code, and icet 4.0 for the arrangement"}, "notes": ["In our tests two codes' mixing energies differed by up to 1.3 meV per atom, which here would be 0.06 eV in the interaction parameter.", "The cell holds only 3 Ti atoms, so it is a rough stand-in for a random alloy, above all for the bowing.", "The distances are means over each shared site's 6 nearest atoms.", "The TiO₂ on the hull lies 14 meV per atom below its usual form, which is in space group P4_2/mnm (COD 9001681).", "Coordinates of k are in the reciprocal axes of the conventional cell."], "structure": {"cell": {"a": 4.981, "c": 13.845}, "sites": [["Zn", "6c", 0, 0, 0.1333], [{"Ti": 0.125, "Ge": 0.875}, "6c", 0, 0, 0.345], ["O", "18f", 0.0156, 0.3761, 0.9234]], "relaxed_in": "r²SCAN", "starting_structure": "one between the relaxed ZnTiO3 and ZnGeO3, both begun in the structure of ZnTiO3, which is a calculated one from the Materials Project"}, "values": {"band_gap_eV": 4.58, "band_gap_with_spin_orbit_eV": 4.58, "gap_type": "indirect", "valence_top_at": "near k = (0.3, −0.13, 0.26)", "conduction_bottom_at": "Γ", "least_direct_gap_eV": 4.84, "bowing_at_this_x_eV": -0.44, "end_members_gaps_in_this_structure_eV": {"ZnTiO3": 4.77, "ZnGeO3": 4.42}, "mixing_energy_meV_per_atom": 6.0, "interaction_parameter_eV_per_shared_site": 0.276, "formation_energy_eV_per_atom": -1.863, "density_g_per_cm3": 6.12, "volume_Å3_per_atom": 9.92, "volume_above_vegards_law_percent": 0.0, "mean_nearest_neighbour_distances_Å": {"Ti–O": 1.96, "Ge–O": 1.9}}, "ground_state": {"method": "r²SCAN", "program": "dft", "energy_above_hull_meV_per_atom": 23}, "notes_on_the_results": {"notes": ["The bowing is of the gap from near k = (0.3, −0.13, 0.26) to Γ, which is 5.32 eV in ZnTiO3 and 4.42 in ZnGeO3.", "Among measured and predicted phases the hull is of Zn2GeO4 (P4_122), GeO2 (P4_2/mnm) and TiO2 (I4_1/amd), and lies 17 meV per atom below the end members in this structure, from which the mixing energy is taken.", "The structure is the supercell's average, in ZnTiO3's symmetry, and the atoms lie up to 0.09 Å from its sites. A learned potential took the relaxation's first steps, and DFT finished it.", "The formation energy is relative to hcp Zn, diamond Ge, ω-Ti (lower in r²SCAN than its usual form) and O₂ molecules.", "The Zn₂GeO₄ on the hull lies 8 meV per atom below a measured form, which is in space group R-3 (COD 9014631)."], "on_the_method": {"known_error": "In our tests on 35 oxides of early transition metals to which it gave over 4 eV, HSE06's gap was always wider than the measured one, mostly an edge of absorption, by 1.0 eV on average."}}, "run_times": {"this_property": ["r²SCAN single point, 2 runs (10 atoms): 6 s (432 k-points) and 9 s (98 k-points, spin-polarised) on 4 vCPUs (Intel Xeon).", "r²SCAN relaxation (10 atoms, 98 k-points, 5 steps): 7 s on 4 vCPUs (Intel Xeon 6975P-C).", "r²SCAN single point with band energies, 3 runs (10 atoms, 98 k-points): from 5 s (bands at 30 k-points) to 11 s (bands at 31 k-points) on 4 vCPUs (Intel Xeon), summing to 23 s.", "The learned potential PET-MAD, first guess at the structure, which DFT may not use (10 atoms): 11 s on 4 vCPUs (AMD EPYC).", "r²SCAN single point, 5 runs (10 atoms): from 8 s (98 k-points, spin-polarised) to 10 s (96 k-points) on 4 vCPUs (AMD EPYC), summing to 46 s.", "r²SCAN relaxation, 3 runs (10 atoms): from 7 s (4×4×4 k-mesh, 2 steps) to 10 s (98 k-points, 6 steps) on 4 vCPUs (AMD EPYC), summing to 27 s.", "r²SCAN relaxation (120 atoms, 2×2×2 k-mesh, 4 steps): 46 s on 16 vCPUs (AMD EPYC).", "r²SCAN single point with band energies, 5 runs (10 atoms): from 5 s (98 k-points, bands at 19 k-points) to 13 s (98 k-points, bands at 139 k-points) on 4 vCPUs (AMD EPYC), summing to 38 s.", "r²SCAN single point with band energies (120 atoms, 1 k-point, bands at 13 k-points): 53 s on 16 vCPUs (AMD EPYC).", "The learned potential PET-MAD, relaxations of the shaken end members, with the choice of their supercell (120 atoms): 60 s on 4 vCPUs (AMD EPYC).", "HSE06 single point with band energies, 4 runs (10 atoms, bands at 5 k-points): from 11 s (4×4×4 k-mesh) to 14 s (12 k-points) on 16 vCPUs (AMD EPYC), summing to 51 s.", "icet and the learned potential PET-MAD, search for a special quasirandom structure, and its relaxation to start DFT from (120 atoms): 55 s on 4 vCPUs (AMD EPYC).", "r²SCAN+SOC single point with band energies, 2 runs (10 atoms, 12 k-points, bands at 5 k-points): 12 s each on 4 vCPUs (AMD EPYC).", "HSE06 single point with unfolded bands (120 atoms, 1 k-point, bands at 5 k-points): 32 min on 16 vCPUs (AMD EPYC).", "Together these used 9.6 vCPU-hours.", "Its runs, timed or not, include those on its pure end members."]}}